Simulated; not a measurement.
{"material": "amorphous Si₀.₆La₀.₄O₁.₈ on monolayer WSe₂", "family": "amorphous insulators on monolayer channels", "design": {"channel": "WSe2", "host": "Si", "guest": "La", "share": 0.4, "nitrogen": 0}, "what": "one periodic stack of amorphous Si₀.₆La₀.₄O₁.₈ and monolayer WSe₂, with two interfaces", "formula": "La18W12H8O85Se24Si27", "method": "A stack is periodic, with one perfect trigonal prismatic sheet of 12 formula units between the two faces of a film of the insulator. The film was melted and quenched alone by the learned potential PET-MAD, with every mass set to 25 u, and four hydrogens on each face, which extra anions balance (two H₂O in an oxide). Restraints kept it within 21 Å, the anions apart, and each hydrogen on an anion near its face. That potential, with D3's dispersion, laid the sheet on the film and set the stack's height. Then r²SCAN+rVV10 relaxed its atoms for up to about eight steps at Γ, and r²SCAN at one other k-point lined up the sheet and the film's middle by the potentials at their atoms. The insulator's edges are medians over 6 cells of the glass alone, which PET-MAD quenched and r²SCAN relaxed. They are from PBE0 with 1/ε∞ of exact exchange, in one snapshot of PET-MAD's zero-point and 300 K vibrations. The sheet is cut from the 2H crystal, as r²SCAN+rVV10 relaxes that. Its edges are the free sheet's in HSE06, each moved as spin–orbit coupling moves r²SCAN's. The code is our DFT code, but for the crystal, the spin–orbit shifts and the glass's ε∞, which are VASP's.", "check_against_measurements": {"summary": "This method failed its check, against 20 barriers for holes by photoemission on MoS₂ and WS₂ of one or more layers. A change of insulator was 1.31 eV off (root mean square), where 0.5 was allowed and predicting no change gives 1.28. The values were 1.0 eV off, and the worst, one each of TiO₂ and ZnO, 2.5 eV. Three changes of channel on silica were 0.95 eV off, against 0.57. Six conduction edges by internal photoemission were from 0.4 eV too low to 1.4 eV too high. These figures are from before hydrogen was tethered to the anions in the melt. The channel's gap, which the barrier for electrons subtracts, is unchecked, as are the density, the permittivity and the bonds.", "properties": {}}, "caveats": ["The barriers rest on the dipoles of the film's faces, which the potential and the assumed amount of hydrogen set, and the standard errors leave that out. The potential feels no long-range field, and nothing keeps a film unpolarised. So a stack's barriers are for the film's middle, between faces whose own can differ by 2 eV. An insulator that is grown on a sheet may meet it quite differently, and its screening of the sheet's gap isn't included.", "A stack has a gap if r²SCAN gives it over 0.3 eV at its one k-point. The others are averaged in, and the mean is unsound if they are the majority.", "By our own rule, a cell is partly crystallised if its cations' strongest Bragg peak is over half a perfect crystal's. Glassy ones have 0.15 to 0.4 of it, and some lie between.", "The hybrid's gaps of these glasses can miss those of real films by about 2 eV either way. Silica's is 9.9 eV against a measured 8.9 (Afanas'ev and Stesmans, 2000).", "The quick quench leaves defects in some films, such as molecules of water, or silicon with under four anions."], "against_photoemission": "This very pair wasn't compared. In the check's SiO₂ on multilayer WSe₂, the insulator's conduction edge over the channel's valence edge is 0.41 eV below one group's measured value. This design may miss by another amount.", "this_stack": {"electron_barrier_ev": 2.378, "hole_barrier_ev": 3.213, "r2scan_gap_at_one_k_point_ev": 2.229}, "mean_of_all_stacks": {"electron_barrier_ev": 2.546, "hole_barrier_ev": 3.045, "percent_with_a_gap": 100.0}, "partly_crystallised": false, "strongest_bragg_peak_of_the_cations": 0.2, "closest_pair_across_without_hydrogen": {"atoms": "Se–O", "angstrom": 3.11}, "hydrogens_on_no_anion": 0, "oxygens_with_two_or_more_hydrogens": 1, "silicons_with_under_four_anions": 0, "quench_ps": 14.7, "structure_from_learned_potential": {"lattice_angstrom": [[11.424, 0.0, 0.0], [-5.712, 9.894, 0.0], [0.0, 0.0, 25.107]], "sites_fractional": [["W", 0.1506, 0.662, 0.0508], ["Se", 0.8169, 0.3289, 0.9826], ["Se", 0.8163, 0.3293, 0.1151], ["W", 0.3175, 0.9961, 0.0503], ["Se", 0.9831, 0.6608, 0.9859], ["Se", 0.9819, 0.6614, 0.1163], ["W", 0.1514, 0.164, 0.05], ["Se", 0.818, 0.8294, 0.9852], ["Se", 0.8161, 0.8298, 0.1163], ["W", 0.3179, 0.4964, 0.0496], ["Se", 0.9844, 0.1624, 0.9831], ["Se", 0.9834, 0.1633, 0.1151], ["W", 0.4839, 0.829, 0.0499], ["Se", 0.1514, 0.4971, 0.9836], ["Se", 0.1501, 0.4944, 0.116], ["W", 0.4838, 0.3289, 0.0492], ["Se", 0.1512, 0.9979, 0.9851], ["Se", 0.1516, 0.9973, 0.1167], ["W", 0.6492, 0.6622, 0.05], ["Se", 0.3173, 0.3299, 0.983], ["Se", 0.3184, 0.3297, 0.1155], ["W", 0.8164, 0.9967, 0.0498], ["Se", 0.4839, 0.663, 0.9839], ["Se", 0.4833, 0.6623, 0.1165], ["W", 0.6508, 0.1624, 0.0493], ["Se", 0.3158, 0.8282, 0.9842], ["Se", 0.3176, 0.8296, 0.1166], ["W", 0.8149, 0.4939, 0.0496], ["Se", 0.4835, 0.1614, 0.9834], ["Se", 0.4849, 0.1633, 0.1159], ["W", 0.9845, 0.8303, 0.0511], ["Se", 0.6497, 0.4962, 0.9834], ["Se", 0.6491, 0.4955, 0.1158], ["W", 0.9831, 0.3294, 0.049], ["Se", 0.6502, 0.9951, 0.983], ["Se", 0.6501, 0.9965, 0.1162], ["O", 0.5431, 0.3938, 0.6242], ["O", 0.8482, 0.8667, 0.7296], ["La", 0.2772, 0.1083, 0.7671], ["O", 0.3322, 0.9231, 0.3698], ["Si", 0.7625, 0.5743, 0.5317], ["O", 0.8767, 0.2871, 0.8225], ["O", 0.4226, 0.8569, 0.4531], ["O", 0.0227, 0.5715, 0.8179], ["O", 0.5907, 0.7879, 0.5518], ["O", 0.4813, 0.947, 0.6814], ["La", 0.2756, 0.5142, 0.3588], ["O", 0.8797, 0.1081, 0.3138], ["O", 0.9458, 0.7683, 0.3923], ["O", 0.1896, 0.2543, 0.6265], ["La", 0.6174, 0.0126, 0.5915], ["La", 0.6783, 0.3786, 0.6859], ["O", 0.8119, 0.475, 0.5567], ["O", 0.8416, 0.9675, 0.5474], ["Si", 0.7347, 0.8146, 0.5707], ["O", 0.2278, 0.7866, 0.2782], ["O", 0.1393, 0.192, 0.7318], ["La", 0.0122, 0.6759, 0.7269], ["O", 0.0909, 0.8408, 0.8832], ["La", 0.237, 0.0724, 0.4048], ["O", 0.661, 0.7418, 0.3569], ["O", 0.2224, 0.7799, 0.669], ["O", 0.8627, 0.6368, 0.4792], ["Si", 0.7514, 0.6988, 0.7357], ["O", 0.4146, 0.7135, 0.6532], ["O", 0.0373, 0.0736, 0.2378], ["O", 0.4369, 0.0347, 0.2765], ["O", 0.7397, 0.3389, 0.3315], ["O", 0.915, 0.3719, 0.4853], ["Si", 0.8782, 0.4315, 0.8141], ["O", 0.3509, 0.7511, 0.7547], ["Si", 0.8972, 0.9119, 0.6671], ["La", 0.3578, 0.6246, 0.5083], ["La", 0.6173, 0.1472, 0.8405], ["O", 0.7899, 0.6254, 0.6907], ["O", 0.8757, 0.7528, 0.2353], ["O", 0.795, 0.7122, 0.5629], ["Si", 0.3298, 0.8796, 0.4982], ["O", 0.9538, 0.3536, 0.5851], ["Si", 0.0407, 0.4329, 0.6373], ["Si", 0.9833, 0.041, 0.5154], ["O", 0.4249, 0.5284, 0.5896], ["La", 0.9143, 0.9095, 0.3052], ["O", 0.184, 0.9831, 0.3149], ["O", 0.3531, 0.2923, 0.5484], ["O", 0.1115, 0.0701, 0.5523], ["O", 0.9883, 0.5948, 0.2484], ["Si", 0.5917, 0.0766, 0.717], ["Si", 0.0871, 0.2143, 0.6759], ["O", 0.1711, 0.8883, 0.7723], ["Si", 0.3499, 0.5541, 0.6409], ["O", 0.2003, 0.5104, 0.6179], ["O", 0.0314, 0.0771, 0.3815], ["O", 0.0036, 0.1825, 0.4933], ["Si", 0.9936, 0.1855, 0.3588], ["O", 0.1689, 0.4425, 0.4615], ["O", 0.4176, 0.5198, 0.8027], ["O", 0.6867, 0.1705, 0.669], ["La", 0.9101, 0.1257, 0.7814], ["Si", 0.6829, 0.421, 0.2993], ["O", 0.8418, 0.2615, 0.2323], ["O", 0.725, 0.4599, 0.2358], ["Si", 0.2427, 0.176, 0.5879], ["O", 0.2898, 0.0864, 0.6197], ["La", 0.0625, 0.2966, 0.2387], ["O", 0.6485, 0.8786, 0.2778], ["O", 0.417, 0.9455, 0.553], ["O", 0.7519, 0.4095, 0.8529], ["O", 0.4522, 0.6044, 0.2957], ["Si", 0.8862, 0.7791, 0.4477], ["O", 0.519, 0.4045, 0.7466], ["La", 0.8905, 0.5195, 0.3921], ["O", 0.4642, 0.2267, 0.4028], ["La", 0.8846, 0.84, 0.8599], ["O", 0.3382, 0.6556, 0.8722], ["O", 0.5979, 0.494, 0.5257], ["Si", 0.5539, 0.7547, 0.3149], ["O", 0.1761, 0.5299, 0.2645], ["La", 0.6631, 0.0975, 0.2938], ["O", 0.985, 0.5249, 0.6595], ["O", 0.2247, 0.7255, 0.5192], ["Si", 0.2961, 0.9374, 0.3049], ["O", 0.8317, 0.4359, 0.7533], ["O", 0.9539, 0.2651, 0.4041], ["Si", 0.1219, 0.6273, 0.2839], ["Si", 0.8571, 0.6128, 0.2524], ["O", 0.4661, 0.6199, 0.4324], ["Si", 0.4612, 0.9077, 0.3899], ["O", 0.6664, 0.0354, 0.7617], ["Si", 0.462, 0.5086, 0.7434], ["O", 0.7858, 0.9624, 0.8382], ["O", 0.7312, 0.7486, 0.4523], ["O", 0.0795, 0.0785, 0.8305], ["O", 0.0079, 0.8727, 0.6508], ["La", 0.5444, 0.7852, 0.8226], ["La", 0.1712, 0.8669, 0.594], ["La", 0.5908, 0.4798, 0.8464], ["O", 0.7974, 0.6673, 0.7923], ["O", 0.4486, 0.7806, 0.3542], ["O", 0.2518, 0.9568, 0.4821], ["Si", 0.4811, 0.3616, 0.3776], ["O", 0.9797, 0.9263, 0.4755], ["O", 0.6531, 0.6866, 0.8735], ["O", 0.5297, 0.3773, 0.3135], ["O", 0.5224, 0.1511, 0.7488], ["Si", 0.8413, 0.3491, 0.5442], ["O", 0.3575, 0.4794, 0.6941], ["O", 0.9451, 0.0728, 0.6648], ["O", 0.5948, 0.6655, 0.7344], ["O", 0.1151, 0.3083, 0.3266], ["O", 0.3238, 0.3907, 0.2388], ["Si", 0.0173, 0.3169, 0.4631], ["O", 0.4267, 0.2069, 0.8478], ["Si", 0.6108, 0.65, 0.4112], ["La", 0.2351, 0.7761, 0.8393], ["O", 0.3379, 0.3538, 0.3809], ["O", 0.7529, 0.8449, 0.6348], ["O", 0.6092, 0.5057, 0.4035], ["O", 0.081, 0.5887, 0.3475], ["Si", 0.3588, 0.7913, 0.6935], ["O", 0.6053, 0.0333, 0.3812], ["O", 0.8004, 0.5822, 0.3166], ["O", 0.7073, 0.2076, 0.548], ["O", 0.0355, 0.3236, 0.6814], ["Si", 0.4846, 0.4245, 0.5734], ["O", 0.4692, 0.9352, 0.8537], ["H", 0.8266, 0.3351, 0.2234], ["H", 0.3801, 0.4829, 0.2548], ["H", 0.365, 0.3413, 0.2536], ["H", 0.1028, 0.0527, 0.2234], ["H", 0.3082, 0.5641, 0.8611], ["H", 0.3809, 0.1709, 0.8812], ["H", 0.0755, 0.7981, 0.9176], ["H", 0.1109, 0.1226, 0.8645]]}, "structure_after_r2scan": {"lattice_angstrom": [[11.424, 0.0, 0.0], [-5.712, 9.894, 0.0], [0.0, 0.0, 25.107]], "sites_fractional": [["W", 0.076, 0.6224, 0.0539], ["Se", 0.7406, 0.2862, 0.987], ["Se", 0.7409, 0.2886, 0.1201], ["W", 0.2418, 0.9545, 0.0543], ["Se", 0.9069, 0.6214, 0.9884], ["Se", 0.9073, 0.6204, 0.1198], ["W", 0.0746, 0.1213, 0.0546], ["Se", 0.7423, 0.7907, 0.9892], ["Se", 0.742, 0.7881, 0.122], ["W", 0.2429, 0.4564, 0.0541], ["Se", 0.9078, 0.1211, 0.9879], ["Se", 0.9091, 0.1233, 0.1212], ["W", 0.4097, 0.7877, 0.055], ["Se", 0.0758, 0.4557, 0.9872], ["Se", 0.0751, 0.4559, 0.1203], ["W", 0.409, 0.2883, 0.0539], ["Se", 0.0757, 0.957, 0.9884], ["Se", 0.0758, 0.9551, 0.1216], ["W", 0.5752, 0.6213, 0.0547], ["Se", 0.2413, 0.2884, 0.9876], ["Se", 0.2419, 0.2878, 0.12], ["W", 0.7421, 0.9559, 0.0556], ["Se", 0.4103, 0.6222, 0.9879], ["Se", 0.4092, 0.6212, 0.1218], ["W", 0.575, 0.1208, 0.0544], ["Se", 0.245, 0.7887, 0.9881], ["Se", 0.2418, 0.7883, 0.1213], ["W", 0.7397, 0.4533, 0.0534], ["Se", 0.4085, 0.1209, 0.9876], ["Se", 0.4084, 0.1217, 0.1209], ["W", 0.9091, 0.7897, 0.055], ["Se", 0.5742, 0.4552, 0.9869], ["Se", 0.5749, 0.4538, 0.1208], ["W", 0.9082, 0.2888, 0.0538], ["Se", 0.5763, 0.9541, 0.9883], ["Se", 0.575, 0.9554, 0.122], ["O", 0.5686, 0.4132, 0.6233], ["O", 0.8679, 0.8883, 0.7258], ["La", 0.305, 0.1258, 0.7673], ["O", 0.3485, 0.932, 0.3663], ["Si", 0.7822, 0.5883, 0.5296], ["O", 0.8984, 0.2957, 0.8177], ["O", 0.438, 0.867, 0.45], ["O", 0.0488, 0.578, 0.8094], ["O", 0.6083, 0.7993, 0.5489], ["O", 0.5008, 0.9575, 0.6793], ["La", 0.2935, 0.5255, 0.3562], ["O", 0.8939, 0.1197, 0.3134], ["O", 0.9605, 0.7814, 0.3891], ["O", 0.2139, 0.2707, 0.6255], ["La", 0.6382, 0.0302, 0.5885], ["La", 0.709, 0.398, 0.6837], ["O", 0.8361, 0.4933, 0.5555], ["O", 0.8603, 0.981, 0.545], ["Si", 0.7529, 0.8275, 0.5678], ["O", 0.2442, 0.7948, 0.2753], ["O", 0.1554, 0.192, 0.7294], ["La", 0.0367, 0.6959, 0.7291], ["O", 0.0781, 0.7982, 0.8882], ["La", 0.2536, 0.0814, 0.4005], ["O", 0.6797, 0.7542, 0.3553], ["O", 0.2407, 0.7885, 0.6683], ["O", 0.8818, 0.6502, 0.4767], ["Si", 0.7799, 0.7222, 0.7363], ["O", 0.435, 0.7247, 0.6521], ["O", 0.0684, 0.0871, 0.2417], ["O", 0.458, 0.0401, 0.2726], ["O", 0.7571, 0.3521, 0.3274], ["O", 0.9423, 0.39, 0.4856], ["Si", 0.9012, 0.442, 0.8171], ["O", 0.3721, 0.7626, 0.7539], ["Si", 0.9164, 0.9243, 0.6628], ["La", 0.3801, 0.639, 0.5066], ["La", 0.6416, 0.152, 0.8368], ["O", 0.8161, 0.6446, 0.6922], ["O", 0.8903, 0.7656, 0.2324], ["O", 0.815, 0.7267, 0.5602], ["Si", 0.3483, 0.8924, 0.4957], ["O", 0.9724, 0.37, 0.587], ["Si", 0.0551, 0.4403, 0.6414], ["Si", 0.0037, 0.0546, 0.514], ["O", 0.4387, 0.5376, 0.5883], ["La", 0.9167, 0.9153, 0.3036], ["O", 0.2107, 0.001, 0.3098], ["O", 0.3756, 0.3048, 0.5472], ["O", 0.1316, 0.0828, 0.5512], ["O", 0.0049, 0.6069, 0.2445], ["Si", 0.611, 0.0877, 0.7144], ["Si", 0.1074, 0.2225, 0.674], ["O", 0.201, 0.9048, 0.7738], ["Si", 0.3673, 0.5646, 0.6408], ["O", 0.2145, 0.522, 0.6222], ["O", 0.0462, 0.0857, 0.3798], ["O", 0.0279, 0.1989, 0.4932], ["Si", 0.0096, 0.1957, 0.358], ["O", 0.1916, 0.4563, 0.4583], ["O", 0.4374, 0.5252, 0.8023], ["O", 0.7044, 0.1842, 0.6664], ["La", 0.9299, 0.1261, 0.7809], ["Si", 0.6998, 0.4349, 0.2957], ["O", 0.8641, 0.2752, 0.229], ["O", 0.741, 0.474, 0.2322], ["Si", 0.2634, 0.1897, 0.5864], ["O", 0.3109, 0.1005, 0.6184], ["La", 0.0817, 0.3006, 0.2375], ["O", 0.671, 0.8896, 0.2758], ["O", 0.4379, 0.9632, 0.5495], ["O", 0.8034, 0.4317, 0.8671], ["O", 0.4717, 0.6158, 0.2942], ["Si", 0.9045, 0.7926, 0.4453], ["O", 0.539, 0.413, 0.7432], ["La", 0.9066, 0.5308, 0.3893], ["O", 0.482, 0.2375, 0.4004], ["La", 0.8978, 0.8483, 0.8699], ["O", 0.3472, 0.656, 0.8699], ["O", 0.6174, 0.5081, 0.5241], ["Si", 0.5724, 0.7664, 0.3128], ["O", 0.1923, 0.538, 0.2611], ["La", 0.6835, 0.1119, 0.2913], ["O", 0.9895, 0.5202, 0.6682], ["O", 0.2475, 0.7396, 0.5193], ["Si", 0.3158, 0.9465, 0.301], ["O", 0.8097, 0.4422, 0.7664], ["O", 0.9712, 0.275, 0.4039], ["Si", 0.1371, 0.6351, 0.2802], ["Si", 0.8743, 0.626, 0.2487], ["O", 0.4845, 0.6307, 0.43], ["Si", 0.4786, 0.9195, 0.3872], ["O", 0.6906, 0.0493, 0.758], ["Si", 0.4837, 0.5184, 0.743], ["O", 0.7977, 0.9642, 0.8386], ["O", 0.749, 0.7603, 0.4504], ["O", 0.0989, 0.0825, 0.8339], ["O", 0.0265, 0.8825, 0.6483], ["La", 0.5587, 0.7803, 0.8234], ["La", 0.1951, 0.8818, 0.5929], ["La", 0.6406, 0.4876, 0.8363], ["O", 0.8397, 0.7044, 0.7922], ["O", 0.4676, 0.7933, 0.3515], ["O", 0.2666, 0.9652, 0.4788], ["Si", 0.4993, 0.3724, 0.375], ["O", 0.9985, 0.9389, 0.4739], ["O", 0.6739, 0.6805, 0.8731], ["O", 0.5466, 0.3885, 0.3106], ["O", 0.5389, 0.1571, 0.7477], ["Si", 0.8653, 0.3665, 0.5436], ["O", 0.3798, 0.4927, 0.694], ["O", 0.9681, 0.0849, 0.6577], ["O", 0.6195, 0.6769, 0.7372], ["O", 0.131, 0.3186, 0.3257], ["O", 0.343, 0.3913, 0.2365], ["Si", 0.0399, 0.3315, 0.462], ["O", 0.4655, 0.2273, 0.8474], ["Si", 0.6295, 0.6609, 0.4093], ["La", 0.257, 0.7886, 0.8404], ["O", 0.3567, 0.3656, 0.378], ["O", 0.7703, 0.8557, 0.6319], ["O", 0.629, 0.5172, 0.4006], ["O", 0.0947, 0.5967, 0.3437], ["Si", 0.3791, 0.8018, 0.6925], ["O", 0.6224, 0.0463, 0.3787], ["O", 0.8176, 0.5953, 0.313], ["O", 0.7299, 0.2258, 0.5453], ["O", 0.0531, 0.3286, 0.6832], ["Si", 0.5053, 0.4383, 0.5726], ["O", 0.4927, 0.9425, 0.8532], ["H", 0.855, 0.3536, 0.2226], ["H", 0.393, 0.4883, 0.2462], ["H", 0.3896, 0.3561, 0.2583], ["H", 0.1471, 0.0772, 0.2487], ["H", 0.3216, 0.5661, 0.8574], ["H", 0.4238, 0.2017, 0.8822], ["H", 0.033, 0.713, 0.9071], ["H", 0.1345, 0.1378, 0.8654]]}, "definitions": "The barrier for holes is the channel's valence edge less the insulator's, and that for electrons is the insulator's conduction edge less the channel's. By our own rule, the glass's valence edge passes over one filled level for every 20 anions, which in oxides usually puts it 0.2 to 0.7 eV under the highest, and with nitrogen can put it further. Its conduction edge passes over up to as many empty levels that are spread over fewer than ten atoms.", "run_times": ["r²SCAN and HSE06 on the channel in our DFT code, 2 runs (3 to 12 atoms): 24 to 45 s each on 16 vCPUs (AMD EPYC, Intel Xeon).", "melt, quench and vibrations of the glass with PET-MAD, 6 runs (112 atoms): 1,949 to 2,708 s each on 4 vCPUs (AMD EPYC).", "r²SCAN relaxation of the glass in our DFT code, 6 runs (112 atoms): 209 to 543 s each on 16 vCPUs (AMD EPYC).", "levels of the glass in our DFT code, once with HSE06 and twice with dielectric-dependent PBE0, 6 runs (112 atoms): 307 to 638 s each on 16 vCPUs (AMD EPYC).", "melt and quench of the film with PET-MAD, 16 runs (138 atoms): 1,611 to 3,012 s each on 4 vCPUs (AMD EPYC).", "relaxation of the sheet on the film with PET-MAD and D3, 16 runs (174 atoms): 402 to 832 s each on 4 vCPUs (AMD EPYC).", "r²SCAN+rVV10 relaxation of the stack in our DFT code, 16 runs (174 atoms): 75 to 143 s each on 16 vCPUs (AMD EPYC, Intel Xeon)."]}